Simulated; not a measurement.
{"formula": "TaRuOsAl", "space_group": "F-43m", "property": "Bader charges", "method": {"name": "r²SCAN, with Bader's analysis of the density", "program": "our DFT code", "known_error": "In our tests on over 100 crystals, our DFT code's and VASP's mean charges of an element differed by 0.01 e in the median, and by about 0.3 e at most, in perchlorates, where our DFT code's match a calculation with all the electrons."}, "notes": ["A Bader charge is not an oxidation state: in a salt it's usually smaller, and in an alloy it also counts how the atoms share the space.", "Our own script averages the atoms' charges, and gives any maximum of the density on a bond between two like atoms of a non-metal or metalloid to those atoms.", "Electrons between the atoms, as in an electride, count as an atom's unless the density has a maximum there.", "The values leave out spin–orbit coupling."], "caution": "The crystal's structure or ground state is in some doubt; see the notes after the results.", "values": {"mean_charges_e": {"Ta": 1.5, "Ru": -1.33, "Os": -2.23, "Al": 2.05}, "mean_basin_volumes_Å3": {"Ta": 12.0, "Ru": 18.7, "Os": 22.8, "Al": 5.1}}, "structure": {"cell": {"a": 6.169}, "sites": [["Ta", "4a", 0, 0, 0], ["Ru", "4c", 0.25, 0.25, 0.25], ["Os", "4d", 0.75, 0.75, 0.75], ["Al", "4b", 0.5, 0.5, 0.5]], "relaxed_in": "r²SCAN", "starting_structure": "a calculated one from the Open Quantum Materials Database"}, "ground_state": {"method": "r²SCAN", "program": "our DFT code", "energy_above_hull_meV_per_atom": 0, "magnetic_order": "none"}, "notes_on_the_results": {"notes": ["The remaining notes are on the crystal's structure and ground state.", "The ground state's bands, in r²SCAN, touch or overlap only slightly, and that functional can close a real gap."]}, "run_times": {"this_property": ["Our DFT code, r²SCAN single point with Bader charges (4 atoms, 15×15×15 k-mesh): 11 s on 4 vCPUs (Intel Xeon)."]}}